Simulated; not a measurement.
{"step": "CHCHCC* → CHCHC* + C*", "face": "Al₃Ti(110)", "about": "Part of a network of reactions for the thermal atomic layer deposition of Al3Ti on itself. The slab was cut from the crystal at rev-vdW-DF2's lattice (a = 3.833, c = 8.610 Å), and is 8.1 Å thick, with its lowest 57% of atoms held and Al outermost. In rev-vdW-DF2 it had the lowest surface energy of 23 endings of 9 low-index faces that aren't polar, each in its smallest cell, at chemical potentials midway between those of the film's equilibria with its two neighbouring solids. In rev-vdW-DF2's tests of this slab with Cl, CO and an adatom, a finer k-mesh than the energies' moved an energy of adsorption by up to 0.03 eV (1.9%), a wider cell (where the site was the same) by 0.007 eV (0.5%), and more held layers by 0.07 eV (4.5%), where the percentages are of those energies' mean size.", "method": "Plane-wave PAW DFT in our DFT code. rev-vdW-DF2 made the structures and vibrations, from starts that learned potentials proposed, and r²SCAN+rVV10, optB88-vdW and RPBE are single points on those structures. optB88-vdW is close kin to rev-vdW-DF2, so their agreement shows little, and RPBE has no dispersion, so it binds large fragments too weakly. A star marks what is adsorbed. Each fragment is alone in its cell on a clean face, where a film that grows is crowded and rough. Energies are electronic, with no zero-point energy unless they say so. The slab is Al66Ti18, with its lowest 48 atoms held, in a cell of 1.40 nm² by 25 Å, with a dipole correction. Its k-mesh is 2×2 shifted for structures and 3×3 shifted for energies, which are extrapolated from a Gaussian smearing of 0.2 eV. Each energy had a search for lower electronic states. rev-vdW-DF2's also tested for a magnet, and the other methods have spin only where it found one. Wavenumbers are with the slab held still, so by the reduced mass the stretch of a bond to one of its atoms is too low, by up to about half where that atom is much the lighter. Reactants and products are each at their lowest found, and apart, from runs that aren't among those timed here. Atoms count as bonded within 1.22 times the sum of their covalent radii plus 0.1 Å, and hollows of different stacking aren't told apart.", "search": "The learned potential PET-MAD began 18 scans and 40 guesses with the bonds half made, and refined the lowest, which it also tried at 24 other places. Another learned potential climbed from 32 copies of the lowest tops. DFT tried 2 of the lowest paths, and a lower one may exist. Moves between sites and conformers are taken to be faster than the step. One calculator jumped between all these structures, which is the likely cause of any warning on its trajectory's energy.", "known_errors": ["Against 15 barriers of small molecules on Ru, Rh, Ir and NiAl, derived from measurements (three are those of functionals that match molecular beams, one of them RPBE), the mean absolute error was 0.41 eV (46% of the mean size) in rev-vdW-DF2, 0.50 (55%) in r²SCAN+rVV10, 0.35 (39%) in optB88-vdW and 0.16 (18%) in RPBE. On average rev-vdW-DF2 put the 7 from the gas 0.56 eV (77%) too low, the 5 splittings on the surface 0.29 eV (31%) too low and the 3 recombinations 0.28 eV (22%) too high. In rev-vdW-DF2, 29 differences between them of over 0.2 eV (0.87 on average) were 58% off, and 86% had the right sign. So rev-vdW-DF2 missed our pass mark (0.2 eV and 25%, with differences under 50% off and 85% right in sign). RPBE met it. Trends between faces are barely tested. No measured case had a halogen, a precursor or a large ligand, or was on Mo or a silicide.", "A random 162 steps were searched again on PET-MAD alone, about three times as hard and from another seed. In rev-vdW-DF2 its top was over 0.1 eV lower (about 14% of a typical barrier) in 24, and that much higher in 11. Only 10 of the lower ones were converged saddles that lead to the products, and those were at most 0.5 eV lower.", "As a test of the program alone, VASP made r²SCAN+rVV10 single points on the same structures for 1099 steps of smaller fragments without spin. Its barriers differed from our DFT code's by a mean 0.004 eV (0.6% of their mean size), and by at most 0.03."], "outcome": "The top is a saddle that was converged on DFT's forces, with a negative curvature along its mode. DFT relaxations from its two sides gave the structures before and after it. Those could stop at 0.05 eV/Å, so either may be a shelf and no true minimum.", "top_above_the_reactants_eV": {"rev-vdW-DF2": 1.31, "r²SCAN+rVV10": 1.41, "optB88-vdW": 1.29, "RPBE": 1.63, "range": "0.34 eV, 24% of their mean size (0.12 eV without RPBE)"}, "reaction_energy_eV": {"rev-vdW-DF2": 0.48, "r²SCAN+rVV10": 0.44, "optB88-vdW": 0.39, "RPBE": 0.71, "range": "0.32 eV, 63% of their mean size (0.09 eV without RPBE)", "signs": "agree"}, "rates": {"about": "By transition-state theory, at kT/h over the highest in free energy of the top and the two sides, with no tunnelling, diffusion or count of equivalent paths. Where two fragments meet, a constant is per site, and is to be multiplied by both coverages. The adsorbate's atoms vibrate harmonically on a rigid slab, with imaginary modes and those under 50 cm⁻¹ raised to that, which understates the entropy of what is loosely bound.", "°C": [200, 300, 400], "forward": {"rev-vdW-DF2_zero_point_change_to_the_top_eV": -0.06, "rev-vdW-DF2_prefactor_over_the_top_at_300_°C_per_s": "3.3e+12", "log10_rate_constant_per_s": {"rev-vdW-DF2": [-0.9, 1.5, 3.1], "r²SCAN+rVV10": [-1.9, 0.7, 2.5], "optB88-vdW": [-0.6, 1.7, 3.4], "RPBE": [-4.2, -1.3, 0.8], "range": [3.6, 3.0, 2.6], "range_without_RPBE": [1.3, 1.0, 0.9]}}, "backward": {"rev-vdW-DF2_zero_point_change_to_the_top_eV": -0.03, "rev-vdW-DF2_prefactor_over_the_top_at_300_°C_per_s": "7.6e+12", "log10_rate_constant_per_s": {"rev-vdW-DF2": [4.3, 5.8, 6.9], "r²SCAN+rVV10": [2.9, 4.7, 5.9], "optB88-vdW": [3.7, 5.3, 6.5], "RPBE": [3.3, 5.0, 6.2], "range": [1.4, 1.1, 1.0], "range_without_RPBE": [1.4, 1.1, 1.0]}}}, "in_rev-vdW-DF2": {"apart": {"CHCHCC*": "C to 2 Al and 1 Ti; C to 1 Al and 1 Ti; C to 1 Al; C to 2 Al", "C*": "C to 3 Al and 1 Ti", "CHCHC*": "C to 2 Al and 1 Ti (×2); C to 1 Ti"}, "along_the_path": {"before": {"eV_against_the_top_on_the_structures_mesh": -0.65, "parting_C1–C2_Å": 1.47, "bonded": "C to 3 Al and 1 Ti; C to 2 Al and 1 Ti (×2); C to 1 Ti"}, "top": {"eV_against_the_top_on_the_structures_mesh": 0.0, "parting_C1–C2_Å": 2.14, "bonded": "C to 3 Al and 1 Ti; C to 2 Al and 1 Ti (×2); C to 1 Ti"}, "after": {"eV_against_the_top_on_the_structures_mesh": -0.94, "parting_C1–C2_Å": 4.14, "bonded": "C to 3 Al and 1 Ti; C to 2 Al and 1 Ti (×2); C to 1 Ti"}}, "at_the_top": {"bonds_to_the_slab_Å": {"C1–Al(s)": [2.02, 2.07, 2.13], "C1–Ti(s)": [2.06], "C2–Al(s)": [1.99, 2.03], "C2–Ti(s)": [2.23], "C3–Ti(s)": [2.35], "C5–Al(s)": [1.96, 2.14], "C5–Ti(s)": [2.58]}, "own_bonds_Å": {"C2–C3": 1.42, "C3–H4": 1.1, "C3–C5": 1.45, "C5–H6": 1.11}, "bader_charge_e": -4.77, "bader_charges_e": {"C1": -2.06, "C2": -1.37, "C3": -0.12, "H4": 0.01, "C5": -1.25, "H6": 0.02}, "work_function_eV": {"clean": 4.3, "with_it": 4.08}, "d_band_centre_of_the_bonded_atoms_when_clean_eV": 1.23, "largest_move_of_a_slab_atom_Å": 0.58, "wavenumbers_cm-1": "304i 253 280 346 397 435 450 463 497 642 736 830 1004 1151 1224 1336 2895 2953", "structure_Å": "C1 0.00 0.00 0.19; C2 2.09 -0.48 0.27; C3 3.06 0.06 1.15; H4 3.44 -0.57 1.98; C5 3.59 1.40 1.08; H6 4.22 1.64 1.96; Ti(s) -1.52 -0.05 -1.20; Al(s) 1.17 0.06 -1.45; Al(s) -0.31 2.05 0.15; Al(s) -0.29 -2.11 0.14; Ti(s) 3.80 0.00 -1.08; Al(s) 2.38 -2.44 0.05; Al(s) 5.22 2.17 -0.08; Al(s) 2.31 2.64 0.24"}}, "run_times": ["a search for a fragment's poses with the learned potential PET-MAD (90 atoms): 502 s on 16 vCPUs (AMD EPYC).", "a search for a step's saddles with the learned potential PET-MAD (90 atoms): 744 s on 16 vCPUs (AMD EPYC).", "rev-vdW-DF2 search for a saddle and its ends in our DFT code, with the learned potential PET-MAD choosing the steps (90 atoms): 449 s on 16 vCPUs (AMD EPYC).", "rev-vdW-DF2 relaxation of a slab in our DFT code (84 atoms): 22 s on 16 vCPUs (AMD EPYC).", "rev-vdW-DF2 single point on a slab in our DFT code, with a search for lower electronic states, 3 runs (84 to 90 atoms): 16 to 343 s each on 16 vCPUs (AMD EPYC, Intel Xeon).", "r²SCAN+rVV10 single point on a slab in our DFT code, with a search for lower electronic states, 2 runs (84 to 90 atoms): 87 to 163 s each on 16 vCPUs (AMD EPYC, Intel Xeon).", "optB88-vdW single point on a slab in our DFT code, with a search for lower electronic states, 2 runs (84 to 90 atoms): 23 to 42 s each on 16 vCPUs (AMD EPYC).", "RPBE single point on a slab in our DFT code, with a search for lower electronic states, 2 runs (84 to 90 atoms): 21 to 47 s each on 16 vCPUs (AMD EPYC, Intel Xeon).", "searches for saddles and their ends with a learned potential, and not DFT (90 atoms): 24 s on one shared H100.", "rev-vdW-DF2 force constants of an adsorbate by finite differences in our DFT code (90 atoms): 576 s on 16 vCPUs (AMD EPYC)."]}